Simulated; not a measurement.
{"formula": "Rb2MnTiS4", "space_group": "Fddd", "property": "orbital make-up of the electronic states", "method": {"name": "r²SCAN+rVV10, with Löwdin's projections of the states", "program": "our DFT code", "known_error": "In our tests on 61 crystals, our DFT code and VASP agreed within 0.05 eV on a centre and 1 point on a share nine times in ten, but another choice of orbitals often changes a share by 10 to 60% of itself, and typically moves a centre by 0.1 eV, or by 0.3 for an early metal's d and 0.7 for a metal's p."}, "notes": ["Our DFT code projects the states on free atoms' orbitals, made orthogonal by Löwdin's method, and our own script averages over energy, so counts and shares are approximate.", "A shell's centre is the mean energy of the middle 80% of its filled states, over all its element's atoms, and its marks are the means around their 10% and 90% points. Its count includes its share of the bonds, so a formally empty shell has one too.", "Energies are from the valence-band top, and states are counted down to −12 eV, or −17 for Rb 4p, Ti 3d and S 3p. A shell may have gaps between its marks, so its centre is a mean and needn't be a level. Weight in a distant band can pull a mark far out, and the centre too.", "The shares of the highest filled and the lowest empty state are means over any states that are degenerate with them. Those within 0.3 eV can differ, since a flatter band nearby can outweigh that state.", "The rest of the states lies in shells that aren't named, such as most elements' outer s, or in no orbital, as between the atoms. Most metals' empty p shells aren't projected on, so their neighbours' counts and shares take in part of that weight.", "These states are calculated without spin–orbit coupling, which would split Rb 4p.", "The remaining notes are on the crystal's structure and ground state.", "Without a U, the gap in r²SCAN+rVV10 of a compound with moments on an open d shell can be several times too narrow.", "r²SCAN+rVV10 can choose the wrong magnetic order, or give one to a crystal that really has none."], "structure": {"origin_choice": 2, "cell": {"a": 5.81, "b": 13.29, "c": 23.426}, "sites": [["Rb", "16g", 0.125, 0.125, 0.3019], ["Mn", "8a", 0.125, 0.125, 0.125], ["Ti", "8b", 0.125, 0.125, 0.625], ["S", "32h", 0.113, 0.2768, 0.8219]], "relaxed_in": "r²SCAN+rVV10", "starting_structure": "a calculated one from the Alexandria database"}, "values": {"filled_shells": {"Rb 4p": {"electrons_per_atom": 6.0, "centre_eV": -10.92, "lower_mark_eV": -11.1, "upper_mark_eV": -10.8}, "Mn 3d": {"electrons_per_atom": 5.3, "centre_eV": -2.73, "lower_mark_eV": -3.9, "upper_mark_eV": -0.7}, "Ti 3d": {"electrons_per_atom": 2.7, "centre_eV": null, "lower_mark_eV": null, "upper_mark_eV": -1.4}, "S 3p": {"electrons_per_atom": 4.9, "centre_eV": -2.51, "lower_mark_eV": -3.8, "upper_mark_eV": -1.0}}, "shares_within_0.3_eV_of_the_valence_band_top_percent": {"S 3p": 67, "Mn 3d": 28, "Ti 3d": 3, "the rest": 3}, "shares_within_0.3_eV_of_the_conduction_band_bottom_percent": {"Ti 3d": 48, "Mn 3d": 30, "S 3p": 12, "the rest": 9}, "shares_of_the_highest_filled_state_percent": {"S 3p": 70, "Mn 3d": 26, "Ti 3d": 1, "the rest": 2}, "shares_of_the_lowest_empty_state_percent": {"Ti 3d": 48, "Mn 3d": 30, "S 3p": 11, "the rest": 11}}, "ground_state": {"method": "r²SCAN+rVV10", "program": "our DFT code", "energy_above_hull_meV_per_atom": 30, "magnetic_order": "antiferromagnetic"}, "notes_on_the_results": {"notes": ["Part of Ti 3d lies far down, among the s bands, which pull its lower mark down to −7.0 eV, and can pull its centre too, which comes out at −2.63 eV, so neither is given as a value.", "The highest energy at which Rb 4p holds most of the states is −10.75 eV, and the next band begins 6.10 eV above that."]}, "run_times": {"this_property": ["Our DFT code, r²SCAN+rVV10 single point with density of states (16 atoms, 5×5×5 k-mesh, 11×11×11 k-mesh for the density of states, spin-polarised): 3.5 min on 16 vCPUs (AMD EPYC)."]}}